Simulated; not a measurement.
{"formula": "Mn3Ti(PO4)4", "space_group": "Pm", "property": "band gap and magnetic moments under pressure", "method": {"name": "r²SCAN+U (U = 1.7 eV on Mn and 1.4 eV on Ti), from cells of slightly less and more volume with the shape and atoms relaxed, at 0 K", "program": "dft", "known_error": "In our tests of r²SCAN on nine mostly stiff crystals without moments, the gap's dE/d ln V was on average 1.0 eV from the measured one and its dE/dP 7 meV per GPa, though a soft crystal's error per GPa can be many times that, and those tests say nothing of a magnet's slopes."}, "notes": ["The remaining notes are on the crystal's structure and ground state.", "In our tests on oxides, the gap in r²SCAN with a U missed measured ones by 0.5 eV on average, and was about as often too wide as too narrow.", "r²SCAN+U can choose the wrong magnetic order, or give one to a crystal that really has none."], "caution": "The crystal's structure or ground state is in some doubt; see the notes after the results.", "values": {"gap_slope_with_pressure_meV_per_GPa": -40.1, "gap_slope_with_log_volume_eV": 1.91, "least_direct_gap_slope_with_log_volume_eV": 2.17, "log_moment_slope_with_log_volume": 0.12, "hydrostatic_bulk_modulus_GPa": 47.5}, "structure": {"cell": {"a": 4.877, "b": 5.937, "c": 9.817, "beta": 89.94}, "sites": [["Mn", "1a", 0, 0, 0], ["Mn", "1a", 0.3727, 0, 0.5118], ["Mn", "1b", 0.5087, 0.5, 0.0714], ["Ti", "1b", 0.875, 0.5, 0.565], ["P", "1a", 0.5206, 0, 0.1847], ["P", "1a", 0.8479, 0, 0.6982], ["P", "1b", 0.0214, 0.5, 0.8873], ["P", "1b", 0.2995, 0.5, 0.3837], ["O", "1a", 0.1538, 0, 0.6847], ["O", "1a", 0.2099, 0, 0.1586], ["O", "1a", 0.5735, 0, 0.3352], ["O", "1a", 0.7623, 0, 0.8482], ["O", "1b", 0.069, 0.5, 0.7315], ["O", "1b", 0.2771, 0.5, 0.2304], ["O", "1b", 0.5995, 0.5, 0.4277], ["O", "1b", 0.7107, 0.5, 0.9086], ["O", "2c", 0.1647, 0.2971, 0.9537], ["O", "2c", 0.1405, 0.304, 0.4541], ["O", "2c", 0.6639, 0.2028, 0.1132], ["O", "2c", 0.7126, 0.2067, 0.6232]], "relaxed_in": "r²SCAN+U (U = 1.7 eV on Mn and 1.4 eV on Ti)", "starting_structure": "a calculated one from the Materials Project"}, "ground_state": {"method": "r²SCAN+U", "program": "dft", "energy_above_hull_meV_per_atom": 28, "band_gap_eV": 0.11, "magnetic_order": "ferrimagnetic", "kind_of_order_is_decided_in_this_method": false}, "notes_on_the_results": {"notes": ["With 1% less and more volume (steps of 0.01 in ln V), and the shape and atoms relaxed, in the same magnetic order, the pressure changes by +0.49 and −0.46 GPa, which is a bulk modulus of 47.5 GPa. Each 1% of volume changes a by 0.40%, b by 0.31% and c by 0.30%, and the angles too.", "The r²SCAN+U gap changes by −17 meV when squeezed and by +21 meV when stretched, so dE/d ln V is 1.91 eV and dE/dP is −40.1 meV per GPa.", "The least direct gap changes by −20 meV when squeezed and by +23 meV when stretched, so its dE/d ln V is 2.17 eV and its dE/dP is −45.7 meV per GPa.", "The integral of the spin density's size, which is 0.56 μB per atom, changes by −0.12% when squeezed and by +0.12% when stretched, so d ln m/d ln V is 0.12. The net moment doesn't change.", "The remaining notes are on the crystal's structure and ground state.", "The magnetic order is undecided, since the lowest states are too close to rank with confidence.", "The gap depends on the order: in r²SCAN+U and on the same k-points, another state, with opposed spins and no net moment, has a gap that is 0.15 eV wider."]}, "run_times": {"this_property": ["r²SCAN+U relaxation in a fixed cell, 7 runs (24 atoms, 128 k-points, spin-polarised): from 27 s (1 step) to 2.4 min (8 steps) on 16 vCPUs (AMD EPYC), summing to 11 min.", "r²SCAN+U single point with band energies, 3 runs (24 atoms, 128 k-points, spin-polarised): from 71 s (bands at 151 k-points) to 1.7 min (bands at 245 k-points) on 16 vCPUs (AMD EPYC), summing to 4.2 min.", "Together these used 4.0 vCPU-hours."]}}